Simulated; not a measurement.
{"formula": "LuNi0.5Cr0.5O3", "space_group": "Pnma", "property": "random alloy", "of": {"alloy": "LuNi1-xCrxO3", "x": 0.5}, "method": {"name": "r²SCAN+U (U = 1 eV on Cr and 2.4 eV on Ni) on a special quasirandom cell of 80 atoms, at 0 K and without the entropy of mixing", "program": "The DFT code, and icet 4.0 for the arrangement", "known_error": "We have no test on such alloys, and in our tests on eight alloys of two metals, the mixing energy missed the measured or fitted one by 17 meV per atom on average, and by 48 in Cu–Au."}, "notes": ["r²SCAN+U can choose the wrong magnetic order for an end member, or give one to a crystal that really has none.", "The distances are means over each shared site's 6 nearest atoms.", "The formation energy is relative to hcp Lu (ferromagnetic in r²SCAN, unlike the real metal; the moments lower that metal by about 25 meV per Lu atom), Cr's fitted energy, Ni's fitted energy and O₂'s fitted energy."], "caution": "Some of these results are doubtful; see the notes after them.", "values": {"mixing_energy_meV_per_atom": 2.1, "interaction_parameter_eV_per_shared_site": 0.042, "formation_energy_eV_per_atom": -2.836, "net_spin_moment_μB_per_atom": 0.4, "mean_sizes_of_spin_moments_in_atomic_spheres_μB": {"Cr": 2.2, "Ni": 1.37}, "density_g_per_cm3": 8.8, "volume_Å3_per_atom": 10.5, "volume_above_vegards_law_percent": 0.4, "mean_nearest_neighbour_distances_Å": {"Ni–O": 1.99, "Cr–O": 1.96}}, "structure": {"cell": {"a": 5.513, "b": 7.41, "c": 5.142}, "sites": [["Lu", "4c", 0.0763, 0.25, 0.4773], [{"Ni": 0.5, "Cr": 0.5}, "4a", 0, 0, 0], ["O", "4c", 0.4598, 0.25, 0.6175], ["O", "8d", 0.194, 0.5589, 0.6887]], "relaxed_in": "r²SCAN+U", "starting_structure": "one between the relaxed LuNiO3 and LuCrO3, both begun in the structure of LuNiO3, which is a measured one from the Crystallography Open Database"}, "ground_state": {"method": "r²SCAN+U", "program": "dft", "energy_above_hull_meV_per_atom": 26}, "notes_on_the_results": {"notes": ["The cell has no gap in r²SCAN+U, so HSE06 wasn't run.", "Among measured and predicted phases the hull is of Lu5Cr2O12 (C2), NiO (Fm-3m) and LuCrO3 (Pnma), and lies 24 meV per atom below the end members in this structure, from which the mixing energy is taken.", "The mixing energy takes the end members on the cell's own k-points, and would be 2.1 meV per atom with them on their usual meshes. In our tests on small cells of metals, the k-points left errors of up to 4 meV per atom in the mixing energy.", "The cell's spins were started in the ferromagnetic order that was found for LuNiO3, with its ions' orbitals filled as in the end members. Another cell, which was started in LuCrO3's order, gave a mixing energy of 13.1 meV per atom, at x = 0.5. No other start was tried, so a lower state may exist, and a real alloy's spins may be disordered. The mixing energy is taken from each end member's own lowest state, which for LuCrO3 is antiferromagnetic.", "The cell comes out as a metal with its U, which suits insulators: a U favours moments, and an order of charges or orbitals that would open a gap can be missed.", "The structure is the supercell's average, in LuNiO3's symmetry, and the atoms lie up to 0.09 Å from its sites. A learned potential took the relaxation's first steps, and DFT finished it."]}, "run_times": {"this_property": ["r²SCAN+U single point, 21 runs (20 atoms): from 13 s (24 k-points, spin-polarised, light settings) to 46 s (48 k-points, spin-polarised) on 4 vCPUs (AMD EPYC), summing to 10 min.", "r²SCAN+U single point, 22 runs (spin-polarised): from 13 s (20 atoms, 96 k-points, light settings) to 87 s (40 atoms, 96 k-points) on 16 vCPUs (AMD EPYC), summing to 14 min.", "r²SCAN+U search for the lowest filling of the orbitals, 4 runs (20 atoms, 12 k-points, spin-polarised, light settings): 22 to 46 s each on 4 vCPUs (AMD EPYC), summing to 2.5 min.", "r²SCAN+U relaxation, 8 runs (spin-polarised): from 15 s (20 atoms, 54 k-points, 6 steps) to 3.6 min (40 atoms, 48 k-points, 12 steps) on 16 vCPUs (AMD EPYC), summing to 9.7 min.", "r²SCAN+U single point, 5 runs (spin-polarised, light settings): from 31 s (20 atoms, 96 k-points) to 2.2 min (40 atoms, 48 k-points) on 16 vCPUs (AMD EPYC), summing to 6.0 min.", "r²SCAN+U single point with band energies, 3 runs (20 atoms, 192 k-points, spin-polarised): from 26 s (bands at 15 k-points) to 43 s (bands at 201 k-points) on 16 vCPUs (AMD EPYC), summing to 1.8 min.", "The learned potential PET-OMat, first guess at the structure, which DFT may not use (20 atoms): 17 s on 4 vCPUs (Intel Xeon).", "r²SCAN+U single point, 10 runs (20 atoms): from 14 s (54 k-points, light settings) to 29 s (48 k-points, spin-polarised, light settings) on 4 vCPUs (AMD EPYC), summing to 4.0 min.", "r²SCAN+U single point, 21 runs (spin-polarised): from 10 s (20 atoms, 54 k-points, light settings) to 21 min (80 atoms, 5×5×5 k-mesh) on 16 vCPUs (AMD EPYC), summing to 45 min.", "r²SCAN+U relaxation, 6 runs (spin-polarised): from 16 s (20 atoms, 36 k-points, 5 steps) to 13 min (80 atoms, 3×3×3 k-mesh, 7 steps) on 16 vCPUs (AMD EPYC), summing to 23 min.", "r²SCAN+U single point with band energies, 2 runs (20 atoms, 200 k-points, spin-polarised): 35 s (bands at 59 k-points) and 42 s (bands at 103 k-points) on 16 vCPUs (AMD EPYC).", "The learned potential PET-OMat, relaxations of the shaken end members, with the choice of their supercell (80 atoms): 50 s on 4 vCPUs (AMD EPYC).", "icet and the learned potential PET-OMat, search for a special quasirandom structure, and its relaxation to start DFT from (80 atoms): 49 s on 4 vCPUs (Intel Xeon).", "r²SCAN+U relaxation, unconverged, 3 runs (80 atoms, 3×3×3 k-mesh, spin-polarised, 6 steps): 15 to 19 min each on 16 vCPUs (AMD EPYC), summing to 50 min.", "Together these used 41 vCPU-hours.", "Its runs, timed or not, include those on its pure end members."]}}